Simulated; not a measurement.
{"formula": "Gd6MoO12", "space_group": "R-3", "property": "lattice thermal conductivity", "of": {"temperature_K": 300}, "method": {"name": "the phonons' Boltzmann equation with three-phonon, four-phonon and isotope scattering but none by spins, and wave-like tunnelling between branches, on forces from r²SCAN", "program": "The DFT code, phono3py 4.13 and FourPhonon 1.3, with our own scripts for the force constants", "known_error": "In our test of r²SCAN near 300 K on 44 crystals that are bonded in three dimensions, it lay typically 13% above single crystals' measured values and 50% above polycrystals', and one in ten was off by a factor of 2. None of those was a metal or a magnet, or held hydrogen."}, "notes": ["The crystal is taken as perfectly ordered, and any mixing of its elements on one kind of site, as in a solid solution, would usually lower the conductivity, and greatly if their masses differ widely.", "The conductivity is a mean over directions, for the perfect lattice as it is at 0 K, whether or not that survives to this temperature.", "The force constants were fitted to the forces in 74 randomly displaced supercells, with Born charges found by perturbation theory with PBEsol+U, on the crystal as relaxed in that, with a U of 4.38 eV on Mo.", "The forces are those of the antiferromagnetic state that was calculated, at 0 K. Heat that the spins carry is left out, and so is their scattering of phonons. That scattering would lower the lattice's part, above all where the spins are disordered. In our test at 300 K, MnF₂, MnO and MnTe, and NiO and Fe₂O₃ with a U, came out at 0.7 to 1.4 times their measured conductivities, but Cr₂O₃ at 3.4 times.", "The strongest bonds set the cubic forces' share, which says little of a loosely held atom.", "The carriers' medians are weighted by the heat that each mode carries, and that of the free path needn't be the product of the other two. These medians follow whichever modes still carry the heat, so more scattering can raise them.", "Branches are counted from the lowest at each wavevector.", "The phonons' mesh has 375 wavevectors, and a listed mode's share of the heat is that of all its equivalent wavevectors together. The modes nearest Γ also stand for the longer waves that the mesh misses, so their shares, and those of the lowest frequencies, depend on the mesh.", "Tunnelling between branches is in the conductivity, and is left out of the shares of the heat and of the medians.", "The grains' walls are taken to scatter every phonon. The values by axis within one grain have the bulk crystal's tunnelling.", "The heat capacity and the diffusivity too are the vibrations' alone.", "Wavevectors q are in the reciprocal axes of the conventional cell.", "The remaining notes are on the crystal's structure and ground state.", "The gap in r²SCAN is typically 20 to 30% too narrow, by our tests.", "r²SCAN can choose the wrong magnetic order, or give one to a crystal that really has none."], "values": {"conductivity_W_per_m_K": 3.3, "conductivity_by_axis_W_per_m_K": {"a": 3.0, "b": 3.0, "c": 3.8}, "isotopically_pure_conductivity_W_per_m_K": 3.3, "conductivity_in_100_nm_grains_W_per_m_K": 2.3, "conductivity_by_axis_within_one_100_nm_grain_W_per_m_K": {"a": 2.2, "b": 2.2, "c": 2.5}, "frequency_below_which_heat_is_carried_in_100_nm_grains_cm-1": {"50%": 58, "90%": 210}, "percent_of_heat_by_the_lowest_three_branches_in_100_nm_grains": 65, "lattice_thermal_diffusivity_mm2_per_s": 1.4, "isochoric_heat_capacity_MJ_per_m3_K": 2.39, "heat_carriers": {"median_free_path_nm": 43, "median_speed_km_per_s": 2.7, "median_lifetime_ps": 12, "percent_of_heat_capacity_that_carries_half_the_heat": 0.4}, "frequency_below_which_heat_is_carried_cm-1": {"50%": 45, "90%": 139}, "percent_of_heat_by_frequency_cm-1": {"0 to 50": 54, "50 to 100": 28, "100 to 150": 10, "150 to 200": 2, "200 to 250": 1, "250 to 300": 0, "300 to 350": 1, "over 350": 4}, "percent_of_heat_by_branch": {"1": 20, "2": 34, "3": 22, "4": 2, "5": 1, "6": 1, "7 to 57": 20}, "modes_that_carry_the_most_heat": [{"branch": 2, "at": "q = (1/5, 0, 0)", "equivalent_wavevectors": 6, "frequency_cm-1": 24, "speed_km_per_s": 3.0, "lifetime_ps": 84, "percent_of_heat": 11.8}, {"branch": 3, "at": "q = (1/5, 0, 0)", "equivalent_wavevectors": 6, "frequency_cm-1": 42, "speed_km_per_s": 5.2, "lifetime_ps": 13, "percent_of_heat": 5.5}, {"branch": 3, "at": "q = (0, 0, 1/5)", "equivalent_wavevectors": 2, "frequency_cm-1": 40, "speed_km_per_s": 5.5, "lifetime_ps": 31, "percent_of_heat": 5.0}, {"branch": 3, "at": "q = (0, 1/5, 1/5)", "equivalent_wavevectors": 6, "frequency_cm-1": 58, "speed_km_per_s": 5.1, "lifetime_ps": 12, "percent_of_heat": 4.4}, {"branch": 3, "at": "q = (1/5, 0, 1/5)", "equivalent_wavevectors": 6, "frequency_cm-1": 56, "speed_km_per_s": 4.8, "lifetime_ps": 12, "percent_of_heat": 3.7}, {"branch": 2, "at": "q = (0, 0, 1/5)", "equivalent_wavevectors": 2, "frequency_cm-1": 21, "speed_km_per_s": 2.9, "lifetime_ps": 71, "percent_of_heat": 3.2}, {"branch": 1, "at": "q = (0, 0, 1/5)", "equivalent_wavevectors": 2, "frequency_cm-1": 21, "speed_km_per_s": 2.9, "lifetime_ps": 71, "percent_of_heat": 3.2}, {"branch": 1, "at": "q = (1/5, 0, 1/5)", "equivalent_wavevectors": 6, "frequency_cm-1": 31, "speed_km_per_s": 2.8, "lifetime_ps": 29, "percent_of_heat": 3.0}], "heat_capacity_weighted_anharmonic_linewidth_percent_of_frequency": 3.1, "cubic_forces_at_classical_thermal_displacements_percent_of_harmonic": 16, "four_phonon_percent_of_heat_carrying_phonons_scattering": 8, "tunnelling_percent_of_conductivity": 14}, "structure": {"cell": {"a": 9.884, "c": 9.473}, "sites": [["Gd", "18f", 0.0445, 0.2563, 0.6447], ["Mo", "3a", 0, 0, 0], ["O", "18f", 0.0342, 0.2243, 0.4014], ["O", "18f", 0.0392, 0.1812, 0.8895]], "relaxed_in": "r²SCAN", "starting_structure": "a guess, made by putting other elements into another crystal's structure, and relaxing or resizing it with learned potentials"}, "ground_state": {"method": "r²SCAN", "program": "dft", "energy_above_hull_meV_per_atom": 0, "magnetic_order": "antiferromagnetic"}, "notes_on_the_results": {"notes": ["The conductivity would be 7% higher without four-phonon scattering, and unchanged in the relaxation-time approximation.", "Our own correction for the longest sound waves, which phono3py's mesh samples poorly, gives 17% of the conductivity.", "Tunnelling isn't calculated again for the mean values without four-phonon scattering, with one isotope of each element and in grains, but is held at 0.47 W/(m K).", "By the fitted force constants, the lowest optical mode at Γ is 84 cm⁻¹, with 94% of its kinetic energy on Gd; and the lowest mode of the waves that double the cell, at q = (0, 1/2, 1), is 58 cm⁻¹, moving the atoms mostly perpendicular to c, with 87% of its kinetic energy on Gd and 13% on O.", "A separate calculation of its harmonic spectrum, by frozen waves, found no imaginary mode at its own wavevectors."]}, "run_times": {"this_property": ["Drawing of randomly displaced supercells: 2 s on 4 vCPUs (Intel Xeon).", "r²SCAN single point, 78 runs (spin-polarised): from 17 s (57 atoms, 4 k-points) to 87 s (95 atoms, 2×2×2 k-mesh) on 16 vCPUs (AMD EPYC), summing to 47 min.", "PBEsol+U single point (19 atoms, 54 k-points, spin-polarised): 21 s on 4 vCPUs (AMD EPYC).", "PBEsol+U single point (19 atoms, 160 k-points, spin-polarised): 23 s on 16 vCPUs (AMD EPYC).", "PBEsol+U relaxation (19 atoms, 54 k-points, spin-polarised, 6 steps): 31 s on 16 vCPUs (AMD EPYC).", "PBEsol+U single point with band energies, 2 runs (19 atoms, 160 k-points, spin-polarised): 42 s (bands at 52 k-points) and 50 s (bands at 63 k-points) on 16 vCPUs (AMD EPYC).", "PBEsol+U DFPT permittivity and Born charges with their ground state (19 atoms, 81 k-points, 200-point k-mesh for the field's response in a reduced basis, spin-polarised): 5.0 min on 32 vCPUs (AMD EPYC).", "phono3py and FourPhonon, phonon Boltzmann transport with three-phonon scattering and randomly sampled four-phonon processes, after a fit of force constants to given forces (19 atoms, 375 three-phonon q-points): 3.7 min on 16 vCPUs (Intel Xeon).", "Together these used 17 vCPU-hours."]}}